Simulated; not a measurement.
{"formula": "CoScTe", "space_group": "F-43m", "property": "lattice thermal conductivity", "of": {"temperature_K": 300}, "method": {"name": "the phonons' Boltzmann equation with three-phonon, four-phonon and isotope scattering, and wave-like tunnelling between branches, on forces from r²SCAN", "program": "The DFT code, phono3py 4.13 and FourPhonon 1.3, with our own scripts for the force constants", "known_error": "In our test of r²SCAN near 300 K on 44 crystals that are bonded in three dimensions, it lay typically 13% above single crystals' measured values and 50% above polycrystals', and one in ten was off by a factor of 2."}, "notes": ["The conductivity is a mean over directions, for the perfect lattice as it is at 0 K, whether or not that survives to this temperature.", "The force constants were fitted to the forces in 78 randomly displaced supercells, with Born charges found by perturbation theory with r²SCAN.", "The strongest bonds set the cubic forces' share, which says little of a loosely held atom.", "The carriers' medians are weighted by the heat that each mode carries, and that of the free path needn't be the product of the other two. These medians follow whichever modes still carry the heat, so more scattering can raise them.", "Branches are counted from the lowest at each wavevector.", "The phonons' mesh has 4,913 wavevectors, and a listed mode's share of the heat is that of all its equivalent wavevectors together. The modes nearest Γ also stand for the longer waves that the mesh misses, so their shares, and those of the lowest frequencies, depend on the mesh.", "The grains' walls are taken to scatter every phonon.", "The crystal is taken as perfectly ordered, and any mixing of its elements on one kind of site, as in a solid solution, would usually lower the conductivity, and greatly if their masses differ widely.", "Wavevectors q are in the reciprocal axes of the conventional cell.", "The values leave out spin–orbit coupling.", "The remaining notes are on the crystal's structure and ground state.", "r²SCAN puts the magnetic metals Cr, Fe and Co too low in energy beside many of their compounds, so this crystal's energy above the hull may be too high."], "caution": "The crystal's structure or ground state is in some doubt; see the notes after the results.", "values": {"conductivity_W_per_m_K": 15, "isotopically_pure_conductivity_W_per_m_K": 16, "conductivity_in_100_nm_grains_W_per_m_K": 9.8, "frequency_below_which_heat_is_carried_in_100_nm_grains_cm-1": {"50%": 106, "90%": 182}, "percent_of_heat_by_the_lowest_three_branches_in_100_nm_grains": 89, "lattice_thermal_diffusivity_mm2_per_s": 7.1, "isochoric_heat_capacity_MJ_per_m3_K": 2.12, "heat_carriers": {"median_free_path_nm": 41, "median_speed_km_per_s": 2.9, "median_lifetime_ps": 13, "percent_of_heat_capacity_that_carries_half_the_heat": 3.5}, "frequency_below_which_heat_is_carried_cm-1": {"50%": 94, "90%": 146}, "percent_of_heat_by_frequency_cm-1": {"0 to 25": 5, "25 to 50": 15, "50 to 75": 12, "75 to 100": 22, "100 to 125": 26, "125 to 150": 11, "150 to 175": 1, "175 to 200": 2, "200 to 225": 2, "over 225": 3}, "percent_of_heat_by_branch": {"1": 26, "2": 32, "3": 34, "4": 1, "5": 1, "6": 2, "7 to 9": 3}, "modes_that_carry_the_most_heat": [{"branch": 3, "at": "q = (1/17, 1/17, 1/17)", "equivalent_wavevectors": 8, "frequency_cm-1": 30, "speed_km_per_s": 5.3, "lifetime_ps": 78, "percent_of_heat": 3.3}, {"branch": 3, "at": "q = (4/17, 2/17, 0)", "equivalent_wavevectors": 24, "frequency_cm-1": 79, "speed_km_per_s": 5.1, "lifetime_ps": 29, "percent_of_heat": 2.2}, {"branch": 3, "at": "q = (2/17, 0, 0)", "equivalent_wavevectors": 6, "frequency_cm-1": 38, "speed_km_per_s": 5.7, "lifetime_ps": 56, "percent_of_heat": 1.9}, {"branch": 3, "at": "q = (5/17, 3/17, 1/17)", "equivalent_wavevectors": 48, "frequency_cm-1": 101, "speed_km_per_s": 4.6, "lifetime_ps": 15, "percent_of_heat": 1.7}, {"branch": 3, "at": "q = (2/17, 2/17, 0)", "equivalent_wavevectors": 12, "frequency_cm-1": 50, "speed_km_per_s": 5.3, "lifetime_ps": 34, "percent_of_heat": 1.7}, {"branch": 3, "at": "q = (3/17, 1/17, 1/17)", "equivalent_wavevectors": 24, "frequency_cm-1": 60, "speed_km_per_s": 5.4, "lifetime_ps": 15, "percent_of_heat": 1.4}, {"branch": 2, "at": "q = (2/17, 0, 0)", "equivalent_wavevectors": 6, "frequency_cm-1": 20, "speed_km_per_s": 3.0, "lifetime_ps": 150, "percent_of_heat": 1.4}, {"branch": 1, "at": "q = (2/17, 0, 0)", "equivalent_wavevectors": 6, "frequency_cm-1": 20, "speed_km_per_s": 3.0, "lifetime_ps": 150, "percent_of_heat": 1.4}], "heat_capacity_weighted_anharmonic_linewidth_percent_of_frequency": 0.44, "cubic_forces_at_classical_thermal_displacements_percent_of_harmonic": 14, "four_phonon_percent_of_heat_carrying_phonons_scattering": 5, "tunnelling_percent_of_conductivity": 0}, "structure": {"cell": {"a": 6.019}, "sites": [["Co", "4a", 0, 0, 0], ["Sc", "4c", 0.25, 0.25, 0.25], ["Te", "4d", 0.75, 0.75, 0.75]], "relaxed_in": "r²SCAN", "starting_structure": "a calculated one from the Materials Project"}, "ground_state": {"method": "r²SCAN", "program": "dft", "energy_above_hull_meV_per_atom": 148, "magnetic_order": "none"}, "notes_on_the_results": {"notes": ["The conductivity would be 6% higher without four-phonon scattering, and 2% lower in the relaxation-time approximation.", "Our own correction for the longest sound waves, which phono3py's mesh samples poorly, gives 5% of the conductivity.", "By the fitted force constants, the lowest optical mode at Γ is 198 cm⁻¹, with 60% of its kinetic energy on Co and 38% on Te; and the lowest mode of the waves that double the cell, at X, is 114 cm⁻¹, moving the atoms mostly along the wavevector, with 74% of its kinetic energy on Te and 26% on Sc. A mode can be low because its atoms are heavy, so these shares needn't show which atom is held most loosely.", "A separate calculation of its harmonic spectrum, by frozen waves, found no imaginary mode at its own wavevectors.", "The remaining notes are on the crystal's structure and ground state.", "Without spin–orbit coupling, a narrow gap in r²SCAN of a compound of Sb, Te, Hg or Tl can be too wide as well as too narrow."]}, "run_times": {"this_property": ["Drawing of randomly displaced supercells: 1 s on 4 vCPUs (Intel Xeon).", "r²SCAN single point, 82 runs: from 13 s (21 atoms, 16 k-points) to 4.9 min (30 atoms, 48 k-points) on 4 vCPUs, summing to 44 min.", "r²SCAN DFPT permittivity and Born charges with their ground state (3 atoms, 432 k-points, further k-points of its own for the field's response): 6 s on 4 vCPUs (AMD EPYC).", "phono3py and FourPhonon, phonon Boltzmann transport with three-phonon scattering and randomly sampled four-phonon processes, after a fit of force constants to given forces (3 atoms, 4,913 three-phonon q-points): 95 s on 16 vCPUs (AMD EPYC).", "Together these used 3.4 vCPU-hours."]}}